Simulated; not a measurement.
{"series": "Co(CH2CHCH2)* → Co(CH2CHCH)* + H* on CoSi(100)", "what_changes": "the layer that covers the face", "about": "These values are gathered from the members' own records, and the series may have further members that aren't given here. A pair of members is compared in the methods that have both. The methods disagree on it if two put it in opposite orders, each by more than any stated margin, and it's otherwise too close to tell if one is within that margin. Signs are counted likewise. A percentage is null where the mean size is within the margin. Agreement between methods doesn't show that they're right.", "quantities": [{"quantity": "the top above the reactants, in eV", "methods_and_checks": ["Plane-wave PAW DFT. rev-vdW-DF2 made the structures and vibrations, from starts that learned potentials proposed, and r²SCAN+rVV10, optB88-vdW and RPBE are single points on those structures. optB88-vdW is close kin to rev-vdW-DF2, so their agreement shows little. RPBE has no dispersion, so it binds large fragments too weakly, to the slab and to each other. A star marks what is adsorbed. Energies are electronic, with no zero-point energy unless they say so. PET-MAD ran with D3 dispersion. A covered cell keeps its whole layer, and no barrier to getting through that is counted. Against 15 barriers of small molecules on Ru, Rh, Ir and NiAl, derived from measurements (three are those of functionals that match molecular beams, one of them RPBE), the mean absolute error was 0.41 eV (46% of the mean size) in rev-vdW-DF2, 0.50 (55%) in r²SCAN+rVV10, 0.35 (39%) in optB88-vdW and 0.16 (18%) in RPBE. On average rev-vdW-DF2 put the 7 from the gas 0.56 eV (77%) too low, the 5 splittings on the surface 0.29 eV (31%) too low and the 3 recombinations 0.28 eV (22%) too high. In rev-vdW-DF2, 29 differences between them of over 0.2 eV (0.87 on average) were 58% off, and 86% had the right sign. So rev-vdW-DF2 missed our pass mark (0.2 eV and 25%, with differences under 50% off and 85% right in sign). RPBE met it. Trends between faces are barely tested. No measured case had a halogen, a precursor or a large ligand, or was on Mo or a silicide. That check is of clean faces. Among spectators only two values were checked, water's binding among O on Ru and CO's barrier to burning among O on Rh (with 0.44 of a layer, against the measured 0.5), and the mean absolute error was 0.18 eV (20% of the mean size) in rev-vdW-DF2, 0.33 (37%) in r²SCAN+rVV10, 0.18 (21%) in optB88-vdW and 0.27 (30%) in RPBE. These are too few for a pass."], "members": [{"member": "none", "rev-vdW-DF2": 0.69, "r²SCAN+rVV10": 0.72, "optB88-vdW": 0.75, "RPBE": 0.73}, {"member": "Si*, 18 in the cell, or 15.4 a nm²", "note": "Its own record lists doubts. ", "rev-vdW-DF2": 1.17, "r²SCAN+rVV10": 1.27, "optB88-vdW": 1.33, "RPBE": 1.27}], "agreement": {"margin": 0.05, "all methods but RPBE": {"on_each_member's_sign": {"agree": 2, "disagree": 0}, "on_each_pair's_order": {"agree": 1, "disagree": 0}}, "all methods": {"on_each_member's_sign": {"agree": 2, "disagree": 0}, "on_each_pair's_order": {"agree": 1, "disagree": 0}}, "r²SCAN+rVV10 against rev-vdW-DF2": {"on_each_member's_sign": {"agree": 2, "disagree": 0}, "on_each_pair's_order": {"agree": 1, "disagree": 0}, "mean_difference": 0.065, "mean_absolute_difference_as_percent_of_the_mean_size": 7.0, "mean_absolute_difference_in_changes_between_members_as_percent_of_their_mean_size": 14.6}, "optB88-vdW against rev-vdW-DF2": {"on_each_member's_sign": {"agree": 2, "disagree": 0}, "on_each_pair's_order": {"agree": 1, "disagree": 0}, "mean_difference": 0.11, "mean_absolute_difference_as_percent_of_the_mean_size": 11.8, "mean_absolute_difference_in_changes_between_members_as_percent_of_their_mean_size": 20.8}, "RPBE against rev-vdW-DF2": {"on_each_member's_sign": {"agree": 2, "disagree": 0}, "on_each_pair's_order": {"agree": 1, "disagree": 0}, "mean_difference": 0.07, "mean_absolute_difference_as_percent_of_the_mean_size": 7.5, "mean_absolute_difference_in_changes_between_members_as_percent_of_their_mean_size": 12.5}}}]}